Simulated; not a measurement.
{"formula": "MgTcF6", "space_group": "P-31c", "property": "band gap", "method": {"name": "HSE06, without phonons or spin–orbit coupling", "program": "dft", "known_error": "In our one test on a magnet of a 4d or 5d metal HSE06's gap was about 2 eV wider than the measured one, and in 44 magnetic insulators of 3d metals it missed by 0.7 eV on average."}, "notes": ["Excitations within a partly filled d shell can absorb light far below this gap.", "The remaining notes are on the crystal's structure and ground state.", "r²SCAN can choose the wrong magnetic order, or give one to a crystal that really has none."], "caution": "The crystal's structure or ground state is in some doubt; see the notes after the results.", "structure": {"cell": {"a": 4.969, "c": 9.29}, "sites": [["Mg", "2c", "1/3", "2/3", 0.25], ["Tc", "2b", 0, 0, 0], ["F", "12i", 0.0294, 0.3307, 0.1222]], "relaxed_in": "r²SCAN", "starting_structure": "a calculated one from the Alexandria database"}, "values": {"band_gap_eV": 4.48, "gap_type": "direct", "valence_top_at": "L", "conduction_bottom_at": "L", "least_direct_gap_eV": 4.48}, "ground_state": {"method": "r²SCAN", "program": "dft", "energy_above_hull_meV_per_atom": 10, "band_gap_eV": 2.84, "magnetic_order": "antiferromagnetic"}, "notes_on_the_results": {"notes": ["The conduction bands are as low at M, to within 0.01 eV.", "The remaining notes are on the crystal's structure and ground state.", "The crystal lies 10 meV per atom above another structure of this formula, one built by analogy with a form of MgMnF₆, in space group R-3."]}, "run_times": {"this_property": ["HSE06 single point with band energies (16 atoms, 48 k-points, bands at 2 k-points, spin-polarised): 77 s on 16 vCPUs (Intel Xeon)."]}}